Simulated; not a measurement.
{"formula": "HoMoO4Cl", "space_group": "C2/m", "property": "refractive index and optical absorption", "method": {"name": "r²SCAN by independent particles, moved to HSE06's gap, without excitons, local fields, phonons or spin–orbit coupling", "program": "our DFT code"}, "notes": ["The 4f electrons of Ho are held in the core, so every transition from or to them is missing, and the real crystal can absorb light below these onsets.", "The onsets share the error of HSE06's gap. In our tests on 25 oxides of early transition metals to which it gave 2 to 4 eV, HSE06 missed the measured gap, mostly an edge of absorption, by 0.4 eV on average, and was usually too wide.", "Coordinates of k are in the reciprocal axes of the conventional cell.", "The remaining notes are on the crystal's structure and ground state.", "Ho is calculated as trivalent, with its 4f electrons held in the core, so their moment and levels are left out. Its PAW file is pslibrary's, regenerated with an added f projector that was set by agreement with VASP.", "The gap in r²SCAN is usually too narrow, but the 4f levels that are left out, above all Pr's and Tb's, can really lie inside a wide gap, and make the real one narrower still."], "values": {"refractive_index_at_long_wavelengths": 1.96, "electronic_permittivity": 3.84, "refractive_index_at_589_nm": 2.01, "refractive_index_at_589_nm_by_polarisation": {"along b": 1.92, "along c": 2.04, "perpendicular to the bc plane": 2.05}, "birefringence_at_long_wavelengths": 0.121, "birefringence_at_589_nm": 0.134, "abbe_number": 28, "onset_of_direct_absorption_at_1_per_μm_eV": 4.41, "onset_above_band_gap_eV": 0.63, "onset_of_direct_absorption_at_10_per_μm_eV": 5.04, "direct_absorption_at_589_nm_per_μm": 0, "efficiency_of_an_ideal_solar_cell_0.5_μm_thick_by_direct_absorption_percent": 0.0}, "structure": {"cell": {"a": 10.189, "b": 7.191, "c": 6.801, "beta": 107.34}, "sites": [["Ho", "4i", 0.2229, 0, 0.1104], ["Mo", "4i", 0.3625, 0, 0.7314], ["O", "4i", 0.2955, 0, 0.4644], ["O", "4i", 0.4576, 0, 0.1996], ["O", "8j", 0.2003, 0.3098, 0.1533], ["Cl", "4i", 0.0091, 0, 0.764]], "relaxed_in": "r²SCAN", "starting_structure": "a calculated one from the Materials Project"}, "ground_state": {"method": "r²SCAN", "program": "our DFT code", "energy_above_hull_meV_per_atom": 0, "magnetic_order_without_4f_moments": "none"}, "notes_on_the_results": {"notes": ["Every transition is moved up by 0.87 eV, which makes the least direct gap 4.15 eV, as in HSE06. The band gap in HSE06 is 3.78 eV, and without phonons nothing is absorbed between the two.", "The transition across r²SCAN's least direct gap, at a point near k = (0.04, 0.05, 0.1), is forbidden or nearly so: its Kane energy 2|p|²/m is under 0.01 eV. The first transition at that point whose mean Kane energy is 1 eV or more lies 1.71 eV higher.", "Some polarisation reaches 1 per μm at 4.37 eV, and at 4.59 eV all of them do, a spread of 0.22 eV. The first polarisation lies perpendicular to the bc plane and the last perpendicular to the ab plane, 77° apart.", "Up to 11 eV, the mean ε₂, smoothed, has peaks of 4.8 at 6.0 eV and 5.5 at 9.4 eV."], "on_the_method": {"known_error": "We have no test with 4f electrons held in the core, and in our tests on 54 other crystals with direct gaps over 1.2 eV, it missed the refractive index measured below the gap by 3% on average."}}, "run_times": {"this_property": ["Our DFT code, HSE06 single point with band energies (14 atoms, 48 k-points, bands at 5 k-points): 88 s on 16 vCPUs (AMD EPYC).", "Our DFT code, r²SCAN single point with independent-particle optics, 2 runs (14 atoms, 72 k-points): 16 s (1 k-point for the optics, 45 empty bands) and 3.1 min (69 empty bands) on 4 vCPUs (AMD EPYC).", "Together these used 37 vCPU-minutes."]}}